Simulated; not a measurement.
{"series": "interstitial H beside site 69 in a stack of Al₀.₂₅Ga₀.₇₅N on GaN(0001), and in stacks of the same bonding, by the barrier's share of Al", "what_changes": "the barrier's share of Al", "about": "These values are gathered from the members' own records, and the series may have further members that aren't given here. A pair of members is compared in the methods that have both. The methods disagree on it if two put it in opposite orders, each by more than any stated margin, and it's otherwise too close to tell if one is within that margin. Signs are counted likewise. A percentage is null where the mean size is within the margin. Agreement between methods doesn't show that they're right.", "quantities": [{"quantity": "the formation energy of charge 0, in eV, with atoms exchanged with their elements", "methods_and_checks": ["Plane-wave PAW DFT, with waves that fade out about a cutoff of 510 eV and end at 561, the one k-point (¼, ¼, ¼) and 0.01 eV of Gaussian smearing. The meta-GGA r²SCAN and the screened hybrid HSE06 each relaxed all the atoms, at a fixed lattice. Each cell is a periodic stack of 200 to 350 atoms or so, and a charge's images are corrected for in a model of layered dielectrics. Each charge has the lowest form that a search found near that site with the charge kept at the defect. Where a level lies outside the stack's gap, one of its charges is only metastable, and may lie several eV over a form that gives its carrier to the bands. A layer's band edges are calculated apart, in the same functional on a k-mesh, and lined up by the potential at its inner atoms. They are the bulk material's, and lack a thin layer's confinement, though a monolayer's are those of the lone sheet. A crystal's have r²SCAN's shift from spin–orbit coupling, which nothing else has, and a glass's lie in the tails of its bands. Against 10 measured levels of dangling bonds at Si and SiC under SiO₂, HSE06 was 0.58 eV off on average (28% of the gap). That failed our check, as it did no better between like cases than predicting no change. On Si its +1/0 levels were on average 0.31 eV too low (28%), and its 0/−1 levels 0.13 eV too high (12%). On SiC those of a C adatom over a second-layer C, which may not be the measured centre, were 2.01 eV too high (62%). Against 46 measured levels of main-group defects in bulk crystals, placed in the middle of such stacks' channels, HSE06 gave a value for 43, and was 0.13 eV off on average (7% of the gap). That missed our marks, but beat predicting no change between like cases. Against 24 measured levels of transition metals placed likewise, HSE06 was 0.18 eV off on average (13% of the gap). That passed our check. Against 7 measured valence offsets of heterojunctions, HSE06 was 0.12 eV off on average (23% of their size). That missed our marks, but beat predicting no change between like cases. HSE06's isotropic hyperfine couplings were a median of 22% from 9 measured ones. That missed our marks, but beat predicting no change between like cases."], "members": [{"member": "25%: interstitial H, 5.3 Å into the GaN from interface 1, the Ga face, (0001), of GaN under Al₀.₂₅Ga₀.₇₅N (started beside N69), from the valence edge of GaN", "HSE06": 3.02, "HISS": 3.13, "r²SCAN": 2.93}, {"member": "50%: interstitial H, 5.3 Å into the GaN from interface 1, the Ga face, (0001), of GaN under Al₀.₅Ga₀.₅N (started beside N69), from the valence edge of GaN", "HSE06": 3.02, "HISS": 3.13, "r²SCAN": 2.93}], "agreement": {"margin": 0.05, "all methods": {"on_each_member's_sign": {"agree": 2, "disagree": 0}, "on_each_pair's_order": {"agree": 0, "disagree": 0, "too_close_to_tell": 1}}, "HISS against HSE06": {"on_each_member's_sign": {"agree": 2, "disagree": 0}, "on_each_pair's_order": {"agree": 0, "disagree": 0, "too_close_to_tell": 1}, "mean_difference": 0.11, "mean_absolute_difference_as_percent_of_the_mean_size": 3.6, "mean_absolute_difference_in_changes_between_members_as_percent_of_their_mean_size": null}, "r²SCAN against HSE06": {"on_each_member's_sign": {"agree": 2, "disagree": 0}, "on_each_pair's_order": {"agree": 0, "disagree": 0, "too_close_to_tell": 1}, "mean_difference": -0.09, "mean_absolute_difference_as_percent_of_the_mean_size": 3.0, "mean_absolute_difference_in_changes_between_members_as_percent_of_their_mean_size": null}}}, {"quantity": "the formation energy of charge +1, in eV, with atoms exchanged with their elements and the Fermi level at the valence edge that each member names", "methods_and_checks": ["Plane-wave PAW DFT, with waves that fade out about a cutoff of 510 eV and end at 561, the one k-point (¼, ¼, ¼) and 0.01 eV of Gaussian smearing. The meta-GGA r²SCAN and the screened hybrid HSE06 each relaxed all the atoms, at a fixed lattice. Each cell is a periodic stack of 200 to 350 atoms or so, and a charge's images are corrected for in a model of layered dielectrics. Each charge has the lowest form that a search found near that site with the charge kept at the defect. Where a level lies outside the stack's gap, one of its charges is only metastable, and may lie several eV over a form that gives its carrier to the bands. A layer's band edges are calculated apart, in the same functional on a k-mesh, and lined up by the potential at its inner atoms. They are the bulk material's, and lack a thin layer's confinement, though a monolayer's are those of the lone sheet. A crystal's have r²SCAN's shift from spin–orbit coupling, which nothing else has, and a glass's lie in the tails of its bands. Against 10 measured levels of dangling bonds at Si and SiC under SiO₂, HSE06 was 0.58 eV off on average (28% of the gap). That failed our check, as it did no better between like cases than predicting no change. On Si its +1/0 levels were on average 0.31 eV too low (28%), and its 0/−1 levels 0.13 eV too high (12%). On SiC those of a C adatom over a second-layer C, which may not be the measured centre, were 2.01 eV too high (62%). Against 46 measured levels of main-group defects in bulk crystals, placed in the middle of such stacks' channels, HSE06 gave a value for 43, and was 0.13 eV off on average (7% of the gap). That missed our marks, but beat predicting no change between like cases. Against 24 measured levels of transition metals placed likewise, HSE06 was 0.18 eV off on average (13% of the gap). That passed our check. Against 7 measured valence offsets of heterojunctions, HSE06 was 0.12 eV off on average (23% of their size). That missed our marks, but beat predicting no change between like cases. HSE06's isotropic hyperfine couplings were a median of 22% from 9 measured ones. That missed our marks, but beat predicting no change between like cases."], "members": [{"member": "25%: interstitial H, 5.4 Å into the GaN from interface 2, the N face, (000-1), of GaN against Al₀.₂₅Ga₀.₇₅N (started beside N69), from the valence edge of GaN", "HSE06": -0.71, "HISS": -1.16, "r²SCAN": -0.1}, {"member": "50%: interstitial H, 5.4 Å into the GaN from interface 2, the N face, (000-1), of GaN against Al₀.₅Ga₀.₅N (started beside N69), from the valence edge of GaN", "HSE06": -0.77, "HISS": -1.21, "r²SCAN": -0.16}], "agreement": {"margin": 0.05, "all methods": {"on_each_member's_sign": {"agree": 2, "disagree": 0}, "on_each_pair's_order": {"agree": 0, "disagree": 0, "too_close_to_tell": 1}}, "HISS against HSE06": {"on_each_member's_sign": {"agree": 2, "disagree": 0}, "on_each_pair's_order": {"agree": 0, "disagree": 0, "too_close_to_tell": 1}, "mean_difference": -0.445, "mean_absolute_difference_as_percent_of_the_mean_size": 60.1, "mean_absolute_difference_in_changes_between_members_as_percent_of_their_mean_size": 16.7}, "r²SCAN against HSE06": {"on_each_member's_sign": {"agree": 2, "disagree": 0}, "on_each_pair's_order": {"agree": 1, "disagree": 0}, "mean_difference": 0.61, "mean_absolute_difference_as_percent_of_the_mean_size": 82.4, "mean_absolute_difference_in_changes_between_members_as_percent_of_their_mean_size": 0.0}}}, {"quantity": "the formation energy of charge −1, in eV, with atoms exchanged with their elements and the Fermi level at the valence edge that each member names", "methods_and_checks": ["Plane-wave PAW DFT, with waves that fade out about a cutoff of 510 eV and end at 561, the one k-point (¼, ¼, ¼) and 0.01 eV of Gaussian smearing. The meta-GGA r²SCAN and the screened hybrid HSE06 each relaxed all the atoms, at a fixed lattice. Each cell is a periodic stack of 200 to 350 atoms or so, and a charge's images are corrected for in a model of layered dielectrics. Each charge has the lowest form that a search found near that site with the charge kept at the defect. Where a level lies outside the stack's gap, one of its charges is only metastable, and may lie several eV over a form that gives its carrier to the bands. A layer's band edges are calculated apart, in the same functional on a k-mesh, and lined up by the potential at its inner atoms. They are the bulk material's, and lack a thin layer's confinement, though a monolayer's are those of the lone sheet. A crystal's have r²SCAN's shift from spin–orbit coupling, which nothing else has, and a glass's lie in the tails of its bands. Against 10 measured levels of dangling bonds at Si and SiC under SiO₂, HSE06 was 0.58 eV off on average (28% of the gap). That failed our check, as it did no better between like cases than predicting no change. On Si its +1/0 levels were on average 0.31 eV too low (28%), and its 0/−1 levels 0.13 eV too high (12%). On SiC those of a C adatom over a second-layer C, which may not be the measured centre, were 2.01 eV too high (62%). Against 46 measured levels of main-group defects in bulk crystals, placed in the middle of such stacks' channels, HSE06 gave a value for 43, and was 0.13 eV off on average (7% of the gap). That missed our marks, but beat predicting no change between like cases. Against 24 measured levels of transition metals placed likewise, HSE06 was 0.18 eV off on average (13% of the gap). That passed our check. Against 7 measured valence offsets of heterojunctions, HSE06 was 0.12 eV off on average (23% of their size). That missed our marks, but beat predicting no change between like cases. HSE06's isotropic hyperfine couplings were a median of 22% from 9 measured ones. That missed our marks, but beat predicting no change between like cases."], "members": [{"member": "25%: interstitial H, 5.5 Å into the GaN from interface 1, the Ga face, (0001), of GaN under Al₀.₂₅Ga₀.₇₅N (started beside N69), from the valence edge of GaN", "HSE06": 5.04, "HISS": 5.55, "r²SCAN": 4.42}, {"member": "50%: interstitial H, 5.5 Å into the GaN from interface 1, the Ga face, (0001), of GaN under Al₀.₅Ga₀.₅N (started beside N69), from the valence edge of GaN", "HSE06": 5.04, "HISS": 5.56, "r²SCAN": 4.42}], "agreement": {"margin": 0.05, "all methods": {"on_each_member's_sign": {"agree": 2, "disagree": 0}, "on_each_pair's_order": {"agree": 0, "disagree": 0, "too_close_to_tell": 1}}, "HISS against HSE06": {"on_each_member's_sign": {"agree": 2, "disagree": 0}, "on_each_pair's_order": {"agree": 0, "disagree": 0, "too_close_to_tell": 1}, "mean_difference": 0.515, "mean_absolute_difference_as_percent_of_the_mean_size": 10.2, "mean_absolute_difference_in_changes_between_members_as_percent_of_their_mean_size": null}, "r²SCAN against HSE06": {"on_each_member's_sign": {"agree": 2, "disagree": 0}, "on_each_pair's_order": {"agree": 0, "disagree": 0, "too_close_to_tell": 1}, "mean_difference": -0.62, "mean_absolute_difference_as_percent_of_the_mean_size": 12.3, "mean_absolute_difference_in_changes_between_members_as_percent_of_their_mean_size": null}}}, {"quantity": "the level +1/0, in eV over the valence edge that each member names", "methods_and_checks": ["Plane-wave PAW DFT, with waves that fade out about a cutoff of 510 eV and end at 561, the one k-point (¼, ¼, ¼) and 0.01 eV of Gaussian smearing. The meta-GGA r²SCAN and the screened hybrid HSE06 each relaxed all the atoms, at a fixed lattice. Each cell is a periodic stack of 200 to 350 atoms or so, and a charge's images are corrected for in a model of layered dielectrics. Each charge has the lowest form that a search found near that site with the charge kept at the defect. Where a level lies outside the stack's gap, one of its charges is only metastable, and may lie several eV over a form that gives its carrier to the bands. A layer's band edges are calculated apart, in the same functional on a k-mesh, and lined up by the potential at its inner atoms. They are the bulk material's, and lack a thin layer's confinement, though a monolayer's are those of the lone sheet. A crystal's have r²SCAN's shift from spin–orbit coupling, which nothing else has, and a glass's lie in the tails of its bands. Against 10 measured levels of dangling bonds at Si and SiC under SiO₂, HSE06 was 0.58 eV off on average (28% of the gap). That failed our check, as it did no better between like cases than predicting no change. On Si its +1/0 levels were on average 0.31 eV too low (28%), and its 0/−1 levels 0.13 eV too high (12%). On SiC those of a C adatom over a second-layer C, which may not be the measured centre, were 2.01 eV too high (62%). Against 46 measured levels of main-group defects in bulk crystals, placed in the middle of such stacks' channels, HSE06 gave a value for 43, and was 0.13 eV off on average (7% of the gap). That missed our marks, but beat predicting no change between like cases. Against 24 measured levels of transition metals placed likewise, HSE06 was 0.18 eV off on average (13% of the gap). That passed our check. Against 7 measured valence offsets of heterojunctions, HSE06 was 0.12 eV off on average (23% of their size). That missed our marks, but beat predicting no change between like cases. HSE06's isotropic hyperfine couplings were a median of 22% from 9 measured ones. That missed our marks, but beat predicting no change between like cases."], "members": [{"member": "25%: interstitial H, in charge +1, 5.4 Å into the GaN from interface 2, the N face, (000-1), of GaN against Al₀.₂₅Ga₀.₇₅N; in charge 0, 5.3 Å into the GaN from interface 1, the Ga face, (0001), of GaN under Al₀.₂₅Ga₀.₇₅N (started beside N69), from the valence edge of GaN", "note": "In HSE06 these two charges are never the lowest together.", "HSE06": 3.72, "HISS": 4.29, "TASK": 3.41, "r²SCAN": 3.03}, {"member": "50%: interstitial H, in charge +1, 5.4 Å into the GaN from interface 2, the N face, (000-1), of GaN against Al₀.₅Ga₀.₅N; in charge 0, 5.3 Å into the GaN from interface 1, the Ga face, (0001), of GaN under Al₀.₅Ga₀.₅N (started beside N69), from the valence edge of GaN", "note": "In HSE06 these two charges are never the lowest together.", "HSE06": 3.79, "HISS": 4.35, "TASK": 3.47, "r²SCAN": 3.09}], "agreement": {"margin": 0.05, "HISS against HSE06": {"on_each_member's_sign": {"agree": 2, "disagree": 0}, "on_each_pair's_order": {"agree": 1, "disagree": 0}, "mean_difference": 0.565, "mean_absolute_difference_as_percent_of_the_mean_size": 15.0, "mean_absolute_difference_in_changes_between_members_as_percent_of_their_mean_size": 14.3}, "TASK against HSE06": {"on_each_member's_sign": {"agree": 2, "disagree": 0}, "on_each_pair's_order": {"agree": 1, "disagree": 0}, "mean_difference": -0.315, "mean_absolute_difference_as_percent_of_the_mean_size": 8.4, "mean_absolute_difference_in_changes_between_members_as_percent_of_their_mean_size": 14.3}, "r²SCAN against HSE06": {"on_each_member's_sign": {"agree": 2, "disagree": 0}, "on_each_pair's_order": {"agree": 1, "disagree": 0}, "mean_difference": -0.695, "mean_absolute_difference_as_percent_of_the_mean_size": 18.5, "mean_absolute_difference_in_changes_between_members_as_percent_of_their_mean_size": 14.3}}}, {"quantity": "the level +1/−1, in eV over the valence edge that each member names", "methods_and_checks": ["Plane-wave PAW DFT, with waves that fade out about a cutoff of 510 eV and end at 561, the one k-point (¼, ¼, ¼) and 0.01 eV of Gaussian smearing. The meta-GGA r²SCAN and the screened hybrid HSE06 each relaxed all the atoms, at a fixed lattice. Each cell is a periodic stack of 200 to 350 atoms or so, and a charge's images are corrected for in a model of layered dielectrics. Each charge has the lowest form that a search found near that site with the charge kept at the defect. Where a level lies outside the stack's gap, one of its charges is only metastable, and may lie several eV over a form that gives its carrier to the bands. A layer's band edges are calculated apart, in the same functional on a k-mesh, and lined up by the potential at its inner atoms. They are the bulk material's, and lack a thin layer's confinement, though a monolayer's are those of the lone sheet. A crystal's have r²SCAN's shift from spin–orbit coupling, which nothing else has, and a glass's lie in the tails of its bands. Against 10 measured levels of dangling bonds at Si and SiC under SiO₂, HSE06 was 0.58 eV off on average (28% of the gap). That failed our check, as it did no better between like cases than predicting no change. On Si its +1/0 levels were on average 0.31 eV too low (28%), and its 0/−1 levels 0.13 eV too high (12%). On SiC those of a C adatom over a second-layer C, which may not be the measured centre, were 2.01 eV too high (62%). Against 46 measured levels of main-group defects in bulk crystals, placed in the middle of such stacks' channels, HSE06 gave a value for 43, and was 0.13 eV off on average (7% of the gap). That missed our marks, but beat predicting no change between like cases. Against 24 measured levels of transition metals placed likewise, HSE06 was 0.18 eV off on average (13% of the gap). That passed our check. Against 7 measured valence offsets of heterojunctions, HSE06 was 0.12 eV off on average (23% of their size). That missed our marks, but beat predicting no change between like cases. HSE06's isotropic hyperfine couplings were a median of 22% from 9 measured ones. That missed our marks, but beat predicting no change between like cases."], "members": [{"member": "25%: interstitial H, in charge +1, 5.4 Å into the GaN from interface 2, the N face, (000-1), of GaN against Al₀.₂₅Ga₀.₇₅N; in charge −1, 5.5 Å into the GaN from interface 1, the Ga face, (0001), of GaN under Al₀.₂₅Ga₀.₇₅N (started beside N69), from the valence edge of GaN", "HSE06": 2.87, "HISS": 3.35, "TASK": 2.44, "r²SCAN": 2.26}, {"member": "50%: interstitial H, in charge +1, 5.4 Å into the GaN from interface 2, the N face, (000-1), of GaN against Al₀.₅Ga₀.₅N; in charge −1, 5.5 Å into the GaN from interface 1, the Ga face, (0001), of GaN under Al₀.₅Ga₀.₅N (started beside N69), from the valence edge of GaN", "HSE06": 2.91, "HISS": 3.39, "TASK": 2.47, "r²SCAN": 2.29}], "agreement": {"margin": 0.05, "HISS against HSE06": {"on_each_member's_sign": {"agree": 2, "disagree": 0}, "on_each_pair's_order": {"agree": 0, "disagree": 0, "too_close_to_tell": 1}, "mean_difference": 0.48, "mean_absolute_difference_as_percent_of_the_mean_size": 16.6, "mean_absolute_difference_in_changes_between_members_as_percent_of_their_mean_size": null}, "TASK against HSE06": {"on_each_member's_sign": {"agree": 2, "disagree": 0}, "on_each_pair's_order": {"agree": 0, "disagree": 0, "too_close_to_tell": 1}, "mean_difference": -0.435, "mean_absolute_difference_as_percent_of_the_mean_size": 15.1, "mean_absolute_difference_in_changes_between_members_as_percent_of_their_mean_size": null}, "r²SCAN against HSE06": {"on_each_member's_sign": {"agree": 2, "disagree": 0}, "on_each_pair's_order": {"agree": 0, "disagree": 0, "too_close_to_tell": 1}, "mean_difference": -0.615, "mean_absolute_difference_as_percent_of_the_mean_size": 21.3, "mean_absolute_difference_in_changes_between_members_as_percent_of_their_mean_size": null}}}, {"quantity": "the level 0/−1, in eV over the valence edge that each member names", "methods_and_checks": ["Plane-wave PAW DFT, with waves that fade out about a cutoff of 510 eV and end at 561, the one k-point (¼, ¼, ¼) and 0.01 eV of Gaussian smearing. The meta-GGA r²SCAN and the screened hybrid HSE06 each relaxed all the atoms, at a fixed lattice. Each cell is a periodic stack of 200 to 350 atoms or so, and a charge's images are corrected for in a model of layered dielectrics. Each charge has the lowest form that a search found near that site with the charge kept at the defect. Where a level lies outside the stack's gap, one of its charges is only metastable, and may lie several eV over a form that gives its carrier to the bands. A layer's band edges are calculated apart, in the same functional on a k-mesh, and lined up by the potential at its inner atoms. They are the bulk material's, and lack a thin layer's confinement, though a monolayer's are those of the lone sheet. A crystal's have r²SCAN's shift from spin–orbit coupling, which nothing else has, and a glass's lie in the tails of its bands. Against 10 measured levels of dangling bonds at Si and SiC under SiO₂, HSE06 was 0.58 eV off on average (28% of the gap). That failed our check, as it did no better between like cases than predicting no change. On Si its +1/0 levels were on average 0.31 eV too low (28%), and its 0/−1 levels 0.13 eV too high (12%). On SiC those of a C adatom over a second-layer C, which may not be the measured centre, were 2.01 eV too high (62%). Against 46 measured levels of main-group defects in bulk crystals, placed in the middle of such stacks' channels, HSE06 gave a value for 43, and was 0.13 eV off on average (7% of the gap). That missed our marks, but beat predicting no change between like cases. Against 24 measured levels of transition metals placed likewise, HSE06 was 0.18 eV off on average (13% of the gap). That passed our check. Against 7 measured valence offsets of heterojunctions, HSE06 was 0.12 eV off on average (23% of their size). That missed our marks, but beat predicting no change between like cases. HSE06's isotropic hyperfine couplings were a median of 22% from 9 measured ones. That missed our marks, but beat predicting no change between like cases."], "members": [{"member": "25%: interstitial H, in charge 0, 5.3 Å into the GaN from interface 1, the Ga face, (0001), of GaN under Al₀.₂₅Ga₀.₇₅N; in charge −1, 5.5 Å into the GaN from interface 1, the Ga face, (0001), of GaN under Al₀.₂₅Ga₀.₇₅N (started beside N69), from the valence edge of GaN", "note": "In HSE06 these two charges are never the lowest together.", "HSE06": 2.02, "HISS": 2.42, "TASK": 1.47, "r²SCAN": 1.49}, {"member": "50%: interstitial H, in charge 0, 5.3 Å into the GaN from interface 1, the Ga face, (0001), of GaN under Al₀.₅Ga₀.₅N; in charge −1, 5.5 Å into the GaN from interface 1, the Ga face, (0001), of GaN under Al₀.₅Ga₀.₅N (started beside N69), from the valence edge of GaN", "note": "In HSE06 these two charges are never the lowest together.", "HSE06": 2.02, "HISS": 2.42, "TASK": 1.48, "r²SCAN": 1.49}], "agreement": {"margin": 0.05, "HISS against HSE06": {"on_each_member's_sign": {"agree": 2, "disagree": 0}, "on_each_pair's_order": {"agree": 0, "disagree": 0, "too_close_to_tell": 1}, "mean_difference": 0.4, "mean_absolute_difference_as_percent_of_the_mean_size": 19.8, "mean_absolute_difference_in_changes_between_members_as_percent_of_their_mean_size": null}, "TASK against HSE06": {"on_each_member's_sign": {"agree": 2, "disagree": 0}, "on_each_pair's_order": {"agree": 0, "disagree": 0, "too_close_to_tell": 1}, "mean_difference": -0.545, "mean_absolute_difference_as_percent_of_the_mean_size": 27.0, "mean_absolute_difference_in_changes_between_members_as_percent_of_their_mean_size": null}, "r²SCAN against HSE06": {"on_each_member's_sign": {"agree": 2, "disagree": 0}, "on_each_pair's_order": {"agree": 0, "disagree": 0, "too_close_to_tell": 1}, "mean_difference": -0.53, "mean_absolute_difference_as_percent_of_the_mean_size": 26.2, "mean_absolute_difference_in_changes_between_members_as_percent_of_their_mean_size": null}}}]}